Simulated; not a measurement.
{"formula": "SrAu4Sb", "space_group": "F-43m", "property": "orbital make-up of the electronic states", "method": {"name": "r²SCAN, with Löwdin's projections of the states", "program": "our DFT code", "known_error": "In our tests on 61 crystals, our DFT code and VASP agreed within 0.05 eV on a centre and 1 point on a share nine times in ten, but another choice of orbitals often changes a share by 10 to 60% of itself, and typically moves a centre by 0.1 eV, or by 0.3 for an early metal's d and 0.7 for a metal's p."}, "notes": ["Our DFT code projects the states on free atoms' orbitals, made orthogonal by Löwdin's method, and our own script averages over energy, so counts and shares are approximate.", "A shell's centre is the mean energy of the middle 80% of its filled states, over all its element's atoms, and its marks are the means around their 10% and 90% points. Its count includes its share of the bonds, so a formally empty shell has one too.", "Energies are from the Fermi level, and states are counted down to −12 eV, or −17 for Sb 5s and Sb 5p. A shell may have gaps between its marks, so its centre is a mean and needn't be a level. Weight in a distant band can pull a mark far out, and the centre too.", "Densities of states are of both spins, and are converged to about 5%, except beside narrow peaks and in dips. Those at the Fermi level are averaged over about 0.1 eV, so beside a steep edge they take in its tail.", "The empty d shell of Sr is projected on for the shares, and not for the counts.", "The d shell of Sr is wide enough to take in part of the neighbours' states, so its weight at the Fermi level can be too high.", "These states are calculated without spin–orbit coupling, which would split Au 5d and Sb 5p."], "caution": "Some of these results are doubtful; see the notes after them.", "values": {"filled_shells": {"Au 5d": {"electrons_per_atom": 9.8, "centre_eV": -4.37, "lower_mark_eV": -5.9, "upper_mark_eV": -2.7}, "Sb 5s": {"electrons_per_atom": 1.9, "centre_eV": -8.99, "lower_mark_eV": -10.1, "upper_mark_eV": -3.5}, "Sb 5p": {"electrons_per_atom": 3.9, "centre_eV": -2.56, "lower_mark_eV": -5.8, "upper_mark_eV": -0.5}}, "states_at_the_fermi_level_per_eV_per_atom": 0.36, "mean_states_per_eV_per_atom_in_ranges_from_the_fermi_level": {"−1.5 to 0 eV": 0.47, "−0.3 to 0 eV": 0.39, "0 to 0.3 eV": 0.34, "0 to 1.5 eV": 0.31}, "shares_at_the_fermi_level_percent": {"Sb 5p": 35, "Au 5d": 12, "Sr 4d": 9, "Sb 5s": 4, "the rest": 40}, "states_at_the_fermi_level_per_eV_per_atom_of_its_element": {"Sr 4d": 0.19, "Au 5d": 0.067, "Sb 5s": 0.087, "Sb 5p": 0.76}}, "structure": {"cell": {"a": 8.042}, "sites": [["Sr", "4a", 0, 0, 0], ["Au", "16e", 0.6252, 0.6252, 0.6252], ["Sb", "4c", 0.25, 0.25, 0.25]], "relaxed_in": "r²SCAN", "starting_structure": "a calculated one from the Alexandria database"}, "ground_state": {"method": "r²SCAN", "program": "our DFT code", "energy_above_hull_meV_per_atom": 93, "magnetic_order": "none"}, "notes_on_the_results": {"notes": ["Within 1.5 eV of the Fermi level the density of states, per eV and atom and averaged over about 0.1 eV, is highest (0.91) at −0.95 eV. It stays above half of that from −1.38 to −0.78 eV. Within 1.5 eV of the Fermi level it is lowest (0.008) at +0.70 eV.", "The rest of the states lies in shells that aren't named, such as most elements' outer s, or in no orbital, as between the atoms. At the Fermi level it is so large that the named shells are a poor description. Most metals' empty p shells aren't projected on, so their neighbours' counts and shares take in part of that weight."]}, "run_times": {"this_property": ["Our DFT code, r²SCAN single point with density of states, 2 runs (6 atoms, 8×8×8 k-mesh, 14×14×14 k-mesh for the density of states): 32 to 34 s each on 4 vCPUs (AMD EPYC).", "Of these, the runs added for the analysis of the shells (methods run: r²SCAN) used 2.3 vCPU-minutes.", "Of these, the runs added for the analysis of the Fermi level (methods run: r²SCAN) used 2.1 vCPU-minutes.", "A calculation may also rest on runs that weren't added for it."]}}